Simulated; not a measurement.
{"formula": "Y6MoO12", "space_group": "R-3", "property": "electric field gradients and quadrupole couplings", "method": {"name": "r²SCAN", "program": "dft", "known_error": "In our tests on 74 crystals, 83 quadrupole couplings of various elements lay typically 10% from the measured ones, and within 25% four times in five, though small ones can be far off."}, "notes": ["The gradients are for atoms at rest. Vzz is the tensor's principal value of largest size. A coupling is the size of eQVzz/h, for the isotope's tabulated quadrupole moment Q (Stone, IAEA, INDC(NDS)-0833, 2021). A site's number counts its element's sites in the structure's order.", "The remaining notes are on the crystal's structure and ground state.", "The gap in r²SCAN is typically 20 to 30% too narrow, by our tests."], "caution": "Some of these results are doubtful; see the notes after them.", "values": {"sites": {"Y": {"Vzz_1e21_V_per_m2": -13.6, "asymmetry": 0.38}, "Mo": {"Vzz_1e21_V_per_m2": 6.12, "asymmetry": 0.0, "isotope": "95Mo", "quadrupole_coupling_size_MHz": 3.25, "highest_NQR_line_MHz": 0.976}, "O1": {"Vzz_1e21_V_per_m2": 2.45, "asymmetry": 0.93, "Vzz_axis": "at 88° to its shortest bond (to Y)", "isotope": "17O", "quadrupole_coupling_size_MHz": 1.52, "highest_NQR_line_MHz": 0.406}, "O2": {"Vzz_1e21_V_per_m2": -0.89, "asymmetry": 0.99, "isotope": "17O", "quadrupole_coupling_size_MHz": 0.549, "highest_NQR_line_MHz": 0.145}}}, "structure": {"cell": {"a": 9.75, "c": 9.326}, "sites": [["Y", "18f", 0.0424, 0.2551, 0.6439], ["Mo", "3a", 0, 0, 0], ["O", "18f", 0.032, 0.2235, 0.4003], ["O", "18f", 0.0382, 0.1828, 0.888]], "relaxed_in": "r²SCAN", "starting_structure": "a calculated one from the Materials Cloud three-dimensional crystals database, as copied in the data set Massive Atomic Diversity"}, "ground_state": {"method": "r²SCAN", "program": "dft", "energy_above_hull_meV_per_atom": 0, "magnetic_order": "none"}, "notes_on_the_results": {"notes": ["By Löwdin's projections, O1's p orbital along the axis of Vzz holds 1.65 electrons, and the two across it 1.68 each on average; O2's p orbital along the axis of Vzz holds 1.66 electrons, and the two across it 1.64 each on average. These counts move charge from anions to cations, so they compare only between sites with like neighbours, and to about 0.03 electron. So small an imbalance says little about the gradient.", "Where the asymmetry is near 1, Vzz's sign and axis say little."]}, "run_times": {"this_property": ["r²SCAN single point with electric field gradients (19 atoms, 160 k-points): 9 s on 4 vCPUs (AMD EPYC).", "r²SCAN single point (19 atoms, 160 k-points): 13 s on 4 vCPUs (AMD EPYC).", "Together these used 88 vCPU-seconds."]}}